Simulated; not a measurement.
{"formula": "Sc4Pd2CuAg", "space_group": "R-3m", "property": "orbital make-up of the electronic states", "method": {"name": "r²SCAN, with Löwdin's projections of the states", "program": "our DFT code", "known_error": "In our tests on 61 crystals, our DFT code and VASP agreed within 0.05 eV on a centre and 1 point on a share nine times in ten, but another choice of orbitals often changes a share by 10 to 60% of itself, and typically moves a centre by 0.1 eV, or by 0.3 for an early metal's d and 0.7 for a metal's p."}, "notes": ["Our DFT code projects the states on free atoms' orbitals, made orthogonal by Löwdin's method, and our own script averages over energy, so counts and shares are approximate.", "A shell's centre is the mean energy of the middle 80% of its filled states, over all its element's atoms, and its marks are the means around their 10% and 90% points. Its count includes its share of the bonds, so a formally empty shell has one too.", "Energies are from the Fermi level, and states are counted down to −12 eV, or −17 for Sc 3d. A shell may have gaps between its marks, so its centre is a mean and needn't be a level. Weight in a distant band can pull a mark far out, and the centre too.", "Densities of states are of both spins, and are converged to about 5%, except beside narrow peaks and in dips. Those at the Fermi level are averaged over about 0.1 eV, so beside a steep edge they take in its tail.", "The rest of the states lies in shells that aren't named, such as most elements' outer s, or in no orbital, as between the atoms. Most metals' empty p shells aren't projected on, so their neighbours' counts and shares take in part of that weight.", "The d shell of Sc is wide enough to take in part of the neighbours' states, so its weight in the filled states and at the Fermi level can be too high."], "structure": {"cell": {"a": 4.68, "c": 22.936}, "sites": [["Sc", "6c", 0, 0, 0.1215], ["Sc", "6c", 0, 0, 0.3718], ["Pd", "6c", 0, 0, 0.2491], ["Cu", "3a", 0, 0, 0], ["Ag", "3b", 0, 0, 0.5]], "relaxed_in": "r²SCAN", "starting_structure": "a calculated one from the Alexandria database"}, "values": {"filled_shells": {"Sc 3d": {"electrons_per_atom": 1.8, "centre_eV": -2.08, "lower_mark_eV": -4.7, "upper_mark_eV": -0.2}, "Pd 4d": {"electrons_per_atom": 9.3, "centre_eV": -3.64, "lower_mark_eV": -4.4, "upper_mark_eV": -2.7}, "Cu 3d": {"electrons_per_atom": 9.7, "centre_eV": -3.32, "lower_mark_eV": -3.9, "upper_mark_eV": -2.7}, "Ag 4d": {"electrons_per_atom": 9.7, "centre_eV": -5.63, "lower_mark_eV": -5.8, "upper_mark_eV": -4.7}}, "states_at_the_fermi_level_per_eV_per_atom": 0.7, "mean_states_per_eV_per_atom_in_ranges_from_the_fermi_level": {"−1.5 to 0 eV": 0.51, "−0.3 to 0 eV": 0.64, "0 to 0.3 eV": 0.69, "0 to 1.5 eV": 1.1}, "shares_at_the_fermi_level_percent": {"Sc 3d": 58, "Pd 4d": 7, "Cu 3d": 2, "Ag 4d": 1, "the rest": 31}, "states_at_the_fermi_level_per_eV_per_atom_of_its_element": {"Sc 3d": 0.81, "Pd 4d": 0.19, "Cu 3d": 0.11, "Ag 4d": 0.082}}, "ground_state": {"method": "r²SCAN", "program": "our DFT code", "energy_above_hull_meV_per_atom": 9, "magnetic_order": "none"}, "notes_on_the_results": {"notes": ["Within 1.5 eV of the Fermi level the density of states, per eV and atom and averaged over about 0.1 eV, is highest (2.07) at +0.90 eV. It stays above half of that from +0.58 to +1.08 eV. Within 1.5 eV of the Fermi level it is lowest (0.31) at −1.25 eV."]}, "run_times": {"this_property": ["Our DFT code, r²SCAN single point with density of states (8 atoms, 9×9×9 k-mesh, 17×17×17 k-mesh for the density of states): 33 s on 16 vCPUs (AMD EPYC)."]}}